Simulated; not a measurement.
{"step": "Al(N(CH3)2)Cl2* → Al(N(CH3)2)Cl* + Cl*", "face": "RuAl(100)", "about": "Part of a network of reactions for the thermal atomic layer deposition of RuAl on itself. The slab was cut from the crystal at rev-vdW-DF2's lattice (a = 2.993 Å), and is 8.8 Å thick, with its lowest 57% of atoms held and Al outermost. In rev-vdW-DF2 it had the lowest surface energy of 8 endings of 5 low-index faces that aren't polar, each in its smallest cell, at chemical potentials midway between those of the film's equilibria with its two neighbouring solids. In rev-vdW-DF2's tests of this slab with Cl, CO and an adatom, a finer k-mesh than the energies' moved an energy of adsorption by up to 0.02 eV (0.9%), a wider cell (where the site was the same) by 0.02 eV (0.9%), and more held layers by 0.02 eV (1.2%), where the percentages are of those energies' mean size.", "method": "Plane-wave PAW DFT in our DFT code. rev-vdW-DF2 made the structures and vibrations, from starts that learned potentials proposed, and r²SCAN+rVV10, optB88-vdW and RPBE are single points on those structures. optB88-vdW is close kin to rev-vdW-DF2, so their agreement shows little, and RPBE has no dispersion, so it binds large fragments too weakly. A star marks what is adsorbed. Each fragment is alone in its cell on a clean face, where a film that grows is crowded and rough. Energies are electronic, with no zero-point energy unless they say so. The slab is Al48Ru36, with its lowest 48 atoms held, in a cell of 1.07 nm² by 25 Å, with a dipole correction. Its k-mesh is 2×2 shifted for structures and 3×3 for energies, which are extrapolated from a Gaussian smearing of 0.2 eV. Each energy had a search for lower electronic states. rev-vdW-DF2's also tested for a magnet, and the other methods have spin only where it found one. Wavenumbers are with the slab held still, so by the reduced mass the stretch of a bond to one of its atoms is too low, by up to about half where that atom is much the lighter. Reactants and products are each at their lowest found, and apart, from runs that aren't among those timed here. Free molecules and solids were relaxed in rev-vdW-DF2 too, in cells and meshes of their own, and each method has one cutoff for them and the slab. Atoms count as bonded within 1.22 times the sum of their covalent radii plus 0.1 Å, and hollows of different stacking aren't told apart.", "search": "The learned potential PET-MAD began 18 scans and 40 guesses with the bonds half made, and refined the lowest, which it also tried at 24 other places. Another learned potential climbed from 32 copies of the lowest tops. DFT tried 4 of the lowest paths, and a lower one may exist. Moves between sites and conformers are taken to be faster than the step. One calculator jumped between all these structures, which is the likely cause of any warning on its trajectory's energy.", "known_errors": ["Against 15 barriers of small molecules on Ru, Rh, Ir and NiAl, derived from measurements (three are those of functionals that match molecular beams, one of them RPBE), the mean absolute error was 0.41 eV (46% of the mean size) in rev-vdW-DF2, 0.50 (55%) in r²SCAN+rVV10, 0.35 (39%) in optB88-vdW and 0.16 (18%) in RPBE. On average rev-vdW-DF2 put the 7 from the gas 0.56 eV (77%) too low, the 5 splittings on the surface 0.29 eV (31%) too low and the 3 recombinations 0.28 eV (22%) too high. In rev-vdW-DF2, 29 differences between them of over 0.2 eV (0.87 on average) were 58% off, and 86% had the right sign. So rev-vdW-DF2 missed our pass mark (0.2 eV and 25%, with differences under 50% off and 85% right in sign). RPBE met it. Trends between faces are barely tested. No measured case had a halogen, a precursor or a large ligand, or was on Mo or a silicide.", "In all 26 whole reactions that were checked against tabulated enthalpies (of metal halides, carbonyls and RuO₄), all four methods put the way from the gaseous precursor to the film too far uphill, by a mean 1.6 to 1.9 eV a molecule (47% to 57% of the mean size). Their spread doesn't show this error, and how it's shared among the steps is unknown.", "A random 162 steps were searched again on PET-MAD alone, about three times as hard and from another seed. In rev-vdW-DF2 its top was over 0.1 eV lower (about 14% of a typical barrier) in 24, and that much higher in 11. Only 10 of the lower ones were converged saddles that lead to the products, and those were at most 0.5 eV lower.", "As a test of the program alone, VASP made r²SCAN+rVV10 single points on the same structures for 1099 steps of smaller fragments without spin. Its barriers differed from our DFT code's by a mean 0.004 eV (0.6% of their mean size), and by at most 0.03."], "outcome": "The top is a saddle that was converged on DFT's forces, with a negative curvature along its mode. DFT relaxations from its two sides gave the structures before and after it. Those could stop at 0.05 eV/Å, so either may be a shelf and no true minimum.", "top_above_the_reactants_eV": {"rev-vdW-DF2": 0.57, "r²SCAN+rVV10": 0.71, "optB88-vdW": 0.54, "RPBE": 0.42, "range": "0.29 eV, 52% of their mean size (0.17 eV without RPBE)"}, "top_above_the_free_molecule_eV": {"rev-vdW-DF2": -2.33, "r²SCAN+rVV10": -2.35, "optB88-vdW": -2.42, "RPBE": -1.25, "range": "1.17 eV, 56% of their mean size (0.09 eV without RPBE)", "signs": "agree"}, "reaction_energy_eV": {"rev-vdW-DF2": 0.55, "r²SCAN+rVV10": 0.69, "optB88-vdW": 0.52, "RPBE": 0.33, "range": "0.36 eV, 69% of their mean size (0.17 eV without RPBE)", "signs": "agree"}, "rates": {"about": "By transition-state theory, at kT/h over the highest in free energy of the top and the two sides, with no tunnelling, diffusion or count of equivalent paths. Where two fragments meet, a constant is per site, and is to be multiplied by both coverages. The adsorbate's atoms vibrate harmonically on a rigid slab, with imaginary modes and those under 50 cm⁻¹ raised to that, which understates the entropy of what is loosely bound.", "°C": [200, 300, 400], "forward": {"rev-vdW-DF2_zero_point_change_to_the_top_eV": -0.03, "rev-vdW-DF2_prefactor_over_the_top_at_300_°C_per_s": "1.7e+13", "log10_rate_constant_per_s": {"rev-vdW-DF2": [7.4, 8.5, 9.2], "r²SCAN+rVV10": [6.0, 7.3, 8.2], "optB88-vdW": [7.8, 8.7, 9.4], "RPBE": [9.0, 9.8, 10.3], "range": [3.0, 2.5, 2.1], "range_without_RPBE": [1.8, 1.4, 1.2]}}, "backward": {"rev-vdW-DF2_zero_point_change_to_the_top_eV": 0.0, "rev-vdW-DF2_prefactor_over_the_top_at_300_°C_per_s": "1.4e+12", "log10_rate_constant_per_s": {"rev-vdW-DF2": [12.0, 12.0, 12.0], "r²SCAN+rVV10": [12.0, 12.0, 12.1], "optB88-vdW": [12.0, 12.0, 12.0], "RPBE": [11.1, 11.3, 11.4], "range": [0.9, 0.7, 0.7], "range_without_RPBE": [0.0, 0.0, 0.1]}}, "from_the_gas": {"about": "Of an ideal gas that is trapped at every collision, and then either leaves or takes this step, on 15 sites a nm².", "collisions_per_site_and_s_at_10_Pa": [6800.0, 6200.0, 5700.0], "log10_chance_per_collision": {"rev-vdW-DF2": [0.0, 0.0, 0.0], "r²SCAN+rVV10": [0.0, 0.0, 0.0], "optB88-vdW": [0.0, 0.0, 0.0], "RPBE": [0.0, 0.0, 0.0], "range": [0.0, 0.0, 0.0], "range_without_RPBE": [0.0, 0.0, 0.0]}}}, "in_rev-vdW-DF2": {"apart": {"Al(N(CH3)2)Cl2*": "Al to 4 Al and 1 Ru; N to 1 Al; Cl to 1 Al", "Al(N(CH3)2)Cl*": "Al to 4 Al and 1 Ru; N to 1 Al", "Cl*": "Cl to 1 Al"}, "along_the_path": {"before": {"eV_against_the_top_on_the_structures_mesh": -0.59, "parting_Al1–Cl11_Å": 2.3, "bonded": "Al to 4 Al and 1 Ru; N to 1 Al; Cl to 1 Al"}, "top": {"eV_against_the_top_on_the_structures_mesh": 0.0, "parting_Al1–Cl11_Å": 3.96, "bonded": "Al to 4 Al and 1 Ru; N to 1 Al; Cl to 1 Al"}, "after": {"eV_against_the_top_on_the_structures_mesh": -0.06, "parting_Al1–Cl11_Å": 4.84, "bonded": "Al to 4 Al and 1 Ru; N to 1 Al; Cl to 1 Al"}}, "at_the_top": {"bonds_to_the_slab_Å": {"Al1–Ru(s)": [2.4], "Al1–Al(s)": [2.67, 2.81, 2.87, 2.91], "N6–Al(s)": [2.05], "Cl11–Al(s)": [2.32]}, "own_bonds_Å": {"Al1–N6": 1.93, "C2–N6": 1.48, "N6–C7": 1.48, "Al1–Cl12": 2.15}, "bader_charge_e": -0.6, "bader_charges_e": {"Al1": 1.98, "C2": 0.29, "N6": -1.5, "C7": 0.29, "Cl11": -0.86, "Cl12": -0.82}, "work_function_eV": {"clean": 3.36, "with_it": 3.83}, "d_band_centre_of_the_bonded_atoms_when_clean_eV": -1.24, "largest_move_of_a_slab_atom_Å": 0.56, "wavenumbers_cm-1": "15i 47 57 80 81 116 121 178 192 209 227 235 260 268 354 442 506 540 895 1021 1074 1095 1137 1211 1382 1410 1419 1435 1436 1452 2886 2890 2951 2954 2988 2992", "structure_Å": "Al1 0.00 0.00 1.70; C2 1.56 -2.05 3.02; H3 1.78 -3.13 3.09; H4 2.40 -1.56 2.52; H5 1.48 -1.65 4.05; N6 0.31 -1.82 2.27; C7 -0.81 -2.45 3.00; H8 -0.87 -2.06 4.03; H9 -0.67 -3.55 3.05; H10 -1.77 -2.25 2.50; Cl11 -3.86 0.72 2.26; Cl12 -0.04 1.35 3.37; Ru(s) -0.07 0.08 -0.70; Al(s) -0.54 2.33 0.04; Al(s) -2.35 -0.33 0.09; Al(s) 0.39 -2.21 0.26; Al(s) 2.20 0.55 0.04; Al(s) -4.58 1.31 0.14"}}, "notes": ["No barrier was sought between the gas and its adsorbed state."], "run_times": ["a search for a fragment's poses with the learned potential PET-MAD (96 atoms): 418 s on 16 vCPUs (AMD EPYC).", "a search for a step's saddles with the learned potential PET-MAD (96 atoms): 770 s on 16 vCPUs (AMD EPYC).", "rev-vdW-DF2 search for a saddle and its ends in our DFT code, with the learned potential PET-MAD choosing the steps, 2 runs (96 atoms): 1,337 to 2,662 s each on 16 vCPUs (Intel Xeon).", "rev-vdW-DF2 relaxation of a slab in our DFT code (84 atoms): 28 s on 16 vCPUs (AMD EPYC).", "rev-vdW-DF2 single point on a slab in our DFT code, with a search for lower electronic states, 3 runs (84 to 96 atoms): 19 to 829 s each on 16 vCPUs (AMD EPYC, Intel Xeon).", "r²SCAN+rVV10 single point on a slab in our DFT code, with a search for lower electronic states, 2 runs (84 to 96 atoms): 89 to 128 s each on 16 vCPUs (AMD EPYC).", "optB88-vdW single point on a slab in our DFT code, with a search for lower electronic states, 2 runs (84 to 96 atoms): 42 to 60 s each on 16 vCPUs (AMD EPYC).", "RPBE single point on a slab in our DFT code, with a search for lower electronic states, 2 runs (84 to 96 atoms): 21 to 48 s each on 16 vCPUs (AMD EPYC).", "searches for saddles and their ends with a learned potential, and not DFT (96 atoms): 41 s on one shared H100.", "rev-vdW-DF2 force constants of an adsorbate by finite differences in our DFT code, 2 runs (96 atoms): 394 to 1,375 s each on 16 vCPUs (AMD EPYC, Intel Xeon)."]}